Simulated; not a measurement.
{"formula": "CuInS2", "space_group": "P-4m2", "property": "self-trapping of a carrier as a small polaron", "of": {"carrier": "hole"}, "method": {"name": "r²SCAN supercell at one k-point, searched from several distortions in PBEsol, with the carrier's self-interaction avoided by taking its energy from an orbital of the distorted, neutral cell and its forces from a run with a twentieth of it", "program": "VASP 6.6.1, with our DFT code for the permittivities", "known_error": "In 34 cases in oxides and halides, of which only three were free holes, it agreed with measurement on whether a carrier traps itself."}, "notes": ["A starting distortion around a single atom was calculated for Cu and S, and for no other element.", "The remaining notes are on the crystal's structure and ground state.", "r²SCAN puts Cu's and Ag's filled d levels too high, so such a compound's gap is typically 0.6 to 1.1 eV too narrow, and can close."], "caution": "Some of these results are doubtful; see the notes after them.", "structure": {"cell": {"a": 3.932, "c": 5.49}, "sites": [["Cu", "1a", 0, 0, 0], ["In", "1c", 0.5, 0.5, 0.5], ["S", "2g", 0, 0.5, 0.2222]], "relaxed_in": "r²SCAN", "starting_structure": "a calculated one from the Open Quantum Materials Database"}, "values": {"trapping_energy_eV": 0.0}, "ground_state": {"method": "r²SCAN", "program": "our DFT code", "energy_above_hull_meV_per_atom": 0, "magnetic_order": "none"}, "notes_on_the_results": {"notes": ["The supercell has 48 atoms, and its images lie 10.4 Å apart. In that cell, at one mean-value k-point, away from Γ, VASP relaxed five starting distortions with PBEsol, in which none bound the hole, and then the likeliest of them with r²SCAN. In r²SCAN, at that k-point, the undistorted cell's highest filled orbital is 69% on Cu and 29% on S, counting only what lies within spheres about the atoms.", "No self-trapped hole was found. From the likeliest starting structure it spread too far to count as localised in both functionals, even when the forces that it exerts on the atoms were artificially increased. So the trapping energy is given as 0. A large polaron, wider than the cell, isn't ruled out.", "Another form of this crystal is 1 meV per atom lower, so this one may be unstable to a distortion that this supercell can't hold."]}, "run_times": {"this_property": ["Our DFT code, r²SCAN single point (4 atoms, 96 k-points): 11 s on 4 vCPUs (AMD EPYC 7R43).", "Our DFT code, r²SCAN DFPT Γ-point phonons, permittivity and Born charges with their ground state (4 atoms, 490 k-points, 5,415-point k-mesh for the density and further k-points of its own for the field's response): 2.0 min on 4 vCPUs (Intel Xeon Platinum 8488C)."]}}